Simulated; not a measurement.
{"formula": "SrPtH2Cl8", "space_group": "P-1", "property": "effective masses", "method": {"name": "r²SCAN+rVV10 without spin–orbit coupling or phonons, as the bare bands' conductivity masses, averaged over each edge's carriers at 300 K", "program": "The DFT code and BoltzTraP2 26.3.1"}, "notes": ["A carrier's mass is the harmonic mean over directions.", "The distance to the next band is the least at one k-point, among the states within 0.1 eV of the edge.", "Spin–orbit coupling on its heavy atoms can change the masses markedly.", "Coordinates of k are in the reciprocal axes of the conventional cell.", "The remaining notes are on the crystal's structure and ground state.", "In our tests on compounds of Rh, Ir, Pd, Pt or Au with oxygen or a halogen, the gap in r²SCAN+rVV10 was typically 30 to 50% narrower than HSE06's, which may itself be too wide."], "caution": "Some of these results are doubtful; see the notes after them.", "values": {"electron_mass_mₑ": 2.2, "electron_masses_by_direction_mₑ": {"at 2° from [10−1]": 0.87, "at 18° from [111]": 6.4, "at 16° from [1−10]": 17}, "electron_density_of_states_mass_mₑ": 4.2, "effective_density_of_conduction_states_at_300_K_per_cm3": 2.1e+20, "conduction_bottom_at": "zone-boundary point k = (0.5, 0, 0.5)", "distance_to_the_next_conduction_band_eV": 0.16, "hole_mass_mₑ": 3.4, "hole_masses_by_direction_mₑ": {"at 5° from the normal to the ac plane": 1.5, "at 7° from a": 6.5, "at 5° from the normal to the ab plane": 26}, "hole_density_of_states_mass_mₑ": 4.2, "effective_density_of_valence_states_at_300_K_per_cm3": 2.2e+20, "valence_top_at": "zone-boundary point k = (0, 0.5, 0.5)", "distance_to_the_next_valence_band_eV": 0.38}, "structure": {"cell": {"a": 6.198, "b": 6.316, "c": 7.918, "alpha": 84.7, "beta": 70.32, "gamma": 77.93}, "sites": [["Sr", "1a", 0, 0, 0], ["Pt", "1b", 0, 0, 0.5], ["H", "2i", 0.2666, 0.6041, 0.7197], ["Cl", "2i", 0.2228, 0.1317, 0.6377], ["Cl", "2i", 0.2319, 0.6564, 0.4879], ["Cl", "2i", 0.2582, 0.0889, 0.2223], ["Cl", "2i", 0.2865, 0.5673, 0.8868]], "relaxed_in": "r²SCAN+rVV10", "starting_structure": "a calculated one from the Alexandria database"}, "ground_state": {"method": "r²SCAN+rVV10", "program": "dft", "energy_above_hull_meV_per_atom": 49, "magnetic_order": "none"}, "notes_on_the_results": {"on_the_method": {"known_error": "We have no test on bands as narrow as its holes', whose masses depend strongly on the functional, and whose real carriers often hop as small polarons."}}, "run_times": {"this_property": ["r²SCAN+rVV10 single point with band energies, 5 runs (12 atoms, 45 k-points): from 12 s (bands at 114 k-points) to 28 s (bands at 320 k-points) on 16 vCPUs (Intel Xeon), summing to 81 s.", "BoltzTraP2, band interpolation and Boltzmann transport (12 atoms, 4 bands, 649 irreducible k-points): 7 s on 4 vCPUs (AMD EPYC).", "Together these used 22 vCPU-minutes."]}}